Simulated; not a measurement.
{"material": "ScNi₂ on Si(110)", "family": "metallic compounds on silicon and germanium", "design": {"semiconductor": "Si", "face": "(110)", "contact": "ScNi2"}, "name": "ScNi₂ on Si(110)", "semiconductor": "Si", "semiconductor_face": "(110)", "contact": "ScNi2", "contact_structure": "relaxed from COD 1522484", "contact_space_group": "Fd-3m", "spin": "none, so any magnetic order is left out", "terminating_element": null, "segregated_element": null, "method": "Periodic cells of alternating semiconductor and contact, each with two interfaces and its own orientation of the contact, which takes the strain. The learned potential PET-MAD chose each cell's endings and arrangement. Our DFT code then relaxed all but the semiconductor's middle in r²SCAN (PAW, 480 eV). A barrier joins r²SCAN's Fermi level to the bulk's HSE06 band edges through the electrostatic potential in that middle, with spin–orbit coupling in the valence edge. It and the interface energy are means of the cell's two interfaces. The interface energy is against the bulk semiconductor and the strained contact, whose strain energy is the learned potential's, at the chemical potentials given, which are in the middle of any range that is left free, and against the pure element for any added atoms. That with no reservoir has each cell at the potentials that favour it least, of those that the two crystals allow. A relaxation has settled once its forces are under 0.12 eV/Å and the next step promises under 0.03 eV, or once they are under 0.35 eV/Å and two steps have gained under 0.03 eV.", "check_against_measurements": {"summary": "This method failed its comparison with measurements on such contacts. Against published barriers of 12 compound contacts on Si and Ge, half of them sputtered nitrides and most with one reading, it was 0.30 eV off (root mean square). The difference between two contacts was 0.36 eV off, which is worse than the 0.26 eV of predicting none, and had the right sign in only 7 of 18 pairs that differ by 0.2 eV or more. Three of the nitrides, including the worst miss, had an amorphous layer at the interface, which the calculation lacks, but it fails without them too. SiGe and interface energies are unchecked. So these values are this method's, and aren't known to be a real contact's.", "properties": {}}, "notes": ["every interface is clean and at 0 K; the search lets the outer 3 to 4 Å of each crystal mix, which for a reactive metal can take up most or all of the contact, as that may be only 11 Å thick", "the search is short and can miss the lowest arrangement, and the barriers have no image lowering or band bending", "the k-mesh is shifted to leave out the zone's centre, so states at a band's very edge aren't sampled; a negative barrier means that the Fermi level lies in the band, and its size is rough", "VASP supplied the band edges' small steps from the k-mesh to the true extrema, and the spin–orbit shift"], "caution": "Some of these results are doubtful; see the notes after them.", "electron_barrier_eV": 0.41, "hole_barrier_eV": 0.71, "hse06_band_gap_eV": 1.12, "interface_energy_J_per_m2": -0.21, "interface_energy_with_no_reservoir_J_per_m2": -0.21, "values_are": "means over the cells", "cells_without_a_result": 0, "barrier_standard_error_eV": 0.14, "barrier_standard_error_is": "from the 0.14 eV by which such a contact's cells usually scatter", "chemical_potentials_against_the_elements_eV": {"Si": 0.0, "Sc": -0.75, "Ni": -0.38}, "cells": [{"contact_face": "(110)", "contact_strains_percent": [-2.7, -2.7], "area_angstrom2": 62.8, "formula": "Ni40Sc20Si77", "electron_barrier_eV": 0.41, "hole_barrier_eV": 0.71, "interface_energy_J_per_m2": -0.21, "rough_electron_barriers_at_the_semiconductors_upper_and_lower_faces_from_the_field_in_its_middle_eV": [0.33, 0.48], "depth_of_the_deepest_atom_whose_bonding_differs_from_the_bulks_angstrom": 3.9, "k_mesh": [4, 4, 1], "largest_force_eV_per_angstrom": 0.055, "relaxation_settled": true, "thickest_mixed_layer_angstrom": 2.6, "contact_atoms": 60, "contact_atoms_over_3.6_angstrom_from_the_semiconductors": 28, "structure_from_the_learned_potential": {"lattice_angstrom": [[3.846, 5.44, 0.0], [-7.693, 5.44, 0.0], [1.712, -3.248, 36.004]], "species": ["Ni", "Ni", "Ni", "Ni", "Sc", "Sc", "Sc", "Sc", "Ni", "Ni", "Ni", "Ni", "Si", "Ni", "Ni", "Ni", "Si", "Si", "Si", "Si", "Ni", "Ni", "Sc", "Si", "Si", "Si", "Si", "Si", "Si", "Si", "Si", "Si", "Si", "Si", "Si", "Si", "Si", "Si", "Si", "Si", "Si", "Si", "Si", "Si", "Si", "Si", "Si", "Si", "Si", "Si", "Si", "Si", "Si", "Si", "Si", "Si", "Si", "Si", "Si", "Si", "Si", "Si", "Si", "Si", "Si", "Si", "Si", "Si", "Si", "Si", "Si", "Si", "Si", "Si", "Si", "Si", "Si", "Si", "Si", "Si", "Si", "Si", "Si", "Si", "Si", "Si", "Si", "Si", "Si", "Ni", "Sc", "Si", "Ni", "Ni", "Sc", "Sc", "Si", "Si", "Si", "Si", "Si", "Ni", "Ni", "Ni", "Ni", "Ni", "Ni", "Sc", "Ni", "Sc", "Sc", "Ni", "Sc", "Ni", "Ni", "Ni", "Ni", "Sc", "Sc", "Sc", "Sc", "Ni", "Ni", "Ni", "Ni", "Ni", "Ni", "Ni", "Ni", "Sc", "Sc", "Sc", "Sc", "Ni", "Ni", "Ni", "Ni"], "cartesian_positions_angstrom": [[-1.52, 6.34, -15.358], [2.392, 3.613, -15.342], [-5.28, 5.028, -15.332], [-1.486, 2.259, -15.346], [0.934, 5.662, -14.218], [0.063, 0.225, -14.152], [-3.928, 2.999, -14.139], [-2.976, 8.318, -14.128], [0.473, 2.972, -14.055], [-1.473, 4.33, -14.03], [-5.31, 7.047, -14.004], [-3.377, 5.658, -13.947], [-1.419, 2.336, -13.046], [-5.39, 4.885, -12.776], [-1.304, 6.317, -12.784], [2.276, 3.756, -12.725], [1.089, 1.723, -12.036], [-3.12, 4.39, -11.874], [0.491, 4.976, -11.752], [-3.476, 9.765, -11.696], [2.77, 6.084, -11.651], [0.723, 7.483, -11.648], [-3.926, 6.989, -11.654], [-1.44, 8.276, -11.631], [1.837, 6.853, -9.677], [-5.786, 6.721, -9.644], [-3.712, 5.414, -9.611], [-3.862, 10.853, -9.606], [-1.85, 6.952, -9.596], [-0.03, 5.456, -9.531], [-5.772, 8.134, -7.737], [-1.902, 2.707, -7.713], [-3.882, 9.511, -7.688], [-3.797, 4.095, -7.673], [0.003, 4.045, -7.666], [-1.911, 8.235, -7.659], [-1.907, 6.819, -5.771], [-5.774, 6.799, -5.786], [-1.926, 1.358, -5.776], [-3.832, 5.467, -5.763], [-0.009, -0.001, -5.773], [0.003, 5.435, -5.768], [-3.846, 4.08, -3.846], [-3.846, 9.519, -3.846], [0.0, 4.08, -3.846], [-1.923, 8.159, -3.846], [1.923, 2.72, -3.846], [-1.923, 2.72, -3.846], [-1.923, 6.8, -1.923], [-5.77, 6.8, -1.923], [-1.923, 1.36, -1.923], [-3.846, 5.44, -1.923], [0.0, 0.0, -1.923], [0.0, 5.44, -1.923], [-3.846, 4.08, 0.0], [-3.846, 9.519, 0.0], [0.0, 4.08, 0.0], [-1.923, 8.159, 0.0], [1.923, 2.72, 0.0], [-1.923, 2.72, 0.0], [-1.923, 6.8, 1.923], [-5.77, 6.8, 1.923], [-1.923, 1.36, 1.923], [-3.846, 5.44, 1.923], [0.0, 0.0, 1.923], [0.0, 5.44, 1.923], [-3.846, 4.08, 3.846], [-3.846, 9.519, 3.846], [0.0, 4.08, 3.846], [-1.923, 8.159, 3.846], [1.923, 2.72, 3.846], [-1.923, 2.72, 3.846], [-1.922, 6.812, 5.797], [-5.799, 6.788, 5.805], [-1.907, 1.366, 5.771], [-3.848, 5.475, 5.757], [-0.022, -0.014, 5.753], [0.011, 5.466, 5.735], [-3.92, 9.453, 7.624], [0.026, 4.118, 7.637], [-3.876, 4.115, 7.642], [-1.943, 2.781, 7.663], [-1.933, 8.206, 7.695], [-5.798, 7.98, 7.888], [1.826, 6.786, 9.535], [-3.938, 10.788, 9.557], [-0.119, 5.566, 9.567], [-4.011, 4.952, 9.821], [-1.66, 7.371, 9.89], [-5.847, 6.417, 10.006], [0.077, 2.899, 10.051], [-4.839, 8.613, 10.223], [-3.599, 6.885, 10.96], [-4.134, 3.252, 11.347], [-1.636, 5.193, 11.806], [1.635, 5.029, 11.806], [-1.936, 2.414, 11.884], [-5.293, 5.103, 11.935], [0.324, 0.959, 11.977], [-2.178, 7.828, 12.493], [-4.846, 8.066, 12.574], [0.151, 3.006, 13.001], [-3.411, 9.923, 13.16], [0.221, 7.162, 13.185], [-3.734, 5.927, 13.292], [0.203, 5.094, 14.341], [2.147, 3.788, 14.386], [-1.283, 0.963, 14.378], [-1.685, 6.492, 14.423], [-2.087, 3.804, 14.459], [-4.974, 3.799, 14.508], [-3.554, 7.926, 14.566], [-6.034, 6.541, 14.536], [-3.631, 9.94, 15.725], [0.245, 7.142, 15.68], [-3.584, 5.844, 15.747], [0.231, 3.089, 15.642], [-1.212, 5.127, 16.928], [-5.052, 7.857, 16.958], [-2.136, 7.887, 16.953], [1.692, 5.164, 16.914], [-5.529, 5.146, 16.961], [-1.681, 2.42, 16.904], [0.242, 1.084, 16.955], [-3.6, 3.77, 16.932], [0.228, 3.129, 18.157], [-3.59, 5.809, 18.197], [-3.613, 9.916, 18.19], [0.256, 7.181, 18.177], [-5.054, 3.786, 19.423], [-1.212, 1.048, 19.423], [-6.02, 6.51, 19.42], [-2.154, 3.785, 19.422], [2.146, 3.778, 19.412], [-1.664, 6.515, 19.426], [0.242, 5.156, 19.429], [-3.602, 7.856, 19.41]]}, "structure_relaxed_in_r2scan": {"lattice_angstrom": [[3.846, 5.44, 0.0], [-7.693, 5.44, 0.0], [1.72, -3.248, 35.972]], "species": ["Ni", "Ni", "Ni", "Ni", "Sc", "Sc", "Sc", "Sc", "Ni", "Ni", "Ni", "Ni", "Si", "Ni", "Ni", "Ni", "Si", "Si", "Si", "Si", "Ni", "Ni", "Sc", "Si", "Si", "Si", "Si", "Si", "Si", "Si", "Si", "Si", "Si", "Si", "Si", "Si", "Si", "Si", "Si", "Si", "Si", "Si", "Si", "Si", "Si", "Si", "Si", "Si", "Si", "Si", "Si", "Si", "Si", "Si", "Si", "Si", "Si", "Si", "Si", "Si", "Si", "Si", "Si", "Si", "Si", "Si", "Si", "Si", "Si", "Si", "Si", "Si", "Si", "Si", "Si", "Si", "Si", "Si", "Si", "Si", "Si", "Si", "Si", "Si", "Si", "Si", "Si", "Si", "Si", "Ni", "Sc", "Si", "Ni", "Ni", "Sc", "Sc", "Si", "Si", "Si", "Si", "Si", "Ni", "Ni", "Ni", "Ni", "Ni", "Ni", "Sc", "Ni", "Sc", "Sc", "Ni", "Sc", "Ni", "Ni", "Ni", "Ni", "Sc", "Sc", "Sc", "Sc", "Ni", "Ni", "Ni", "Ni", "Ni", "Ni", "Ni", "Ni", "Sc", "Sc", "Sc", "Sc", "Ni", "Ni", "Ni", "Ni"], "cartesian_positions_angstrom": [[-1.518, 6.321, -15.335], [2.38, 3.63, -15.321], [-5.292, 5.03, -15.317], [-1.491, 2.279, -15.317], [0.924, 5.666, -14.201], [0.051, 0.242, -14.148], [-3.932, 3.005, -14.151], [-2.992, 8.333, -14.108], [0.46, 2.986, -14.025], [-1.489, 4.338, -13.921], [-5.314, 7.058, -14.01], [-3.382, 5.688, -13.964], [-1.433, 2.323, -13.025], [-5.384, 4.914, -12.752], [-1.329, 6.361, -12.767], [2.27, 3.757, -12.72], [1.104, 1.726, -12.028], [-3.12, 4.404, -11.895], [0.464, 4.986, -11.74], [-3.475, 9.755, -11.686], [2.774, 6.088, -11.623], [0.702, 7.494, -11.627], [-3.923, 6.982, -11.657], [-1.45, 8.312, -11.64], [1.814, 6.824, -9.664], [-5.783, 6.703, -9.648], [-3.662, 5.388, -9.633], [-3.855, 10.853, -9.596], [-1.817, 6.956, -9.61], [-0.042, 5.417, -9.507], [-5.758, 8.116, -7.734], [-1.91, 2.68, -7.709], [-3.882, 9.509, -7.682], [-3.789, 4.096, -7.671], [-0.003, 4.01, -7.655], [-1.907, 8.234, -7.667], [-1.9, 6.82, -5.775], [-5.77, 6.793, -5.784], [-1.93, 1.347, -5.773], [-3.825, 5.467, -5.764], [-0.009, -0.005, -5.771], [0.001, 5.421, -5.771], [-3.846, 4.08, -3.846], [-3.846, 9.519, -3.846], [0.0, 4.08, -3.846], [-1.923, 8.159, -3.846], [1.923, 2.72, -3.846], [-1.923, 2.72, -3.846], [-1.923, 6.8, -1.923], [-5.77, 6.8, -1.923], [-1.923, 1.36, -1.923], [-3.846, 5.44, -1.923], [0.0, 0.0, -1.923], [0.0, 5.44, -1.923], [-3.846, 4.08, 0.0], [-3.846, 9.519, 0.0], [0.0, 4.08, 0.0], [-1.923, 8.159, 0.0], [1.923, 2.72, 0.0], [-1.923, 2.72, 0.0], [-1.923, 6.8, 1.923], [-5.77, 6.8, 1.923], [-1.923, 1.36, 1.923], [-3.846, 5.44, 1.923], [0.0, 0.0, 1.923], [0.0, 5.44, 1.923], [-3.846, 4.08, 3.846], [-3.846, 9.519, 3.846], [0.0, 4.08, 3.846], [-1.923, 8.159, 3.846], [1.923, 2.72, 3.846], [-1.923, 2.72, 3.846], [-1.929, 6.814, 5.794], [-5.804, 6.798, 5.805], [-1.9, 1.371, 5.766], [-3.856, 5.476, 5.752], [-0.018, -0.02, 5.745], [0.01, 5.477, 5.728], [-3.926, 9.459, 7.62], [0.04, 4.123, 7.626], [-3.878, 4.125, 7.652], [-1.946, 2.792, 7.651], [-1.937, 8.204, 7.696], [-5.793, 7.975, 7.883], [1.839, 6.794, 9.53], [-3.935, 10.774, 9.574], [-0.11, 5.578, 9.556], [-4.017, 4.942, 9.836], [-1.674, 7.395, 9.913], [-5.853, 6.418, 10.025], [0.072, 2.889, 10.035], [-4.865, 8.61, 10.266], [-3.611, 6.885, 10.962], [-4.156, 3.235, 11.355], [-1.628, 5.218, 11.808], [1.639, 5.044, 11.814], [-1.911, 2.428, 11.891], [-5.3, 5.1, 11.942], [0.312, 0.963, 11.984], [-2.205, 7.811, 12.525], [-4.834, 8.059, 12.597], [0.16, 3.009, 13.016], [-3.404, 9.914, 13.127], [0.234, 7.154, 13.169], [-3.739, 5.909, 13.28], [0.212, 5.099, 14.362], [2.157, 3.795, 14.4], [-1.275, 0.957, 14.383], [-1.669, 6.484, 14.421], [-2.081, 3.802, 14.452], [-4.982, 3.782, 14.514], [-3.555, 7.912, 14.579], [-6.023, 6.548, 14.556], [-3.614, 9.941, 15.716], [0.258, 7.145, 15.678], [-3.574, 5.829, 15.731], [0.239, 3.089, 15.644], [-1.211, 5.128, 16.926], [-5.038, 7.848, 16.976], [-2.125, 7.891, 16.963], [1.708, 5.156, 16.914], [-5.521, 5.147, 16.959], [-1.674, 2.422, 16.892], [0.246, 1.083, 16.951], [-3.596, 3.769, 16.925], [0.245, 3.13, 18.146], [-3.586, 5.817, 18.187], [-3.613, 9.916, 18.18], [0.261, 7.172, 18.168], [-5.043, 3.797, 19.414], [-1.217, 1.056, 19.397], [-6.026, 6.5, 19.423], [-2.142, 3.788, 19.393], [2.153, 3.78, 19.409], [-1.66, 6.515, 19.418], [0.247, 5.15, 19.424], [-3.593, 7.863, 19.409]]}}], "notes_on_the_results": {"notes": ["in its cell the two crystals have mixed, so the interface isn't abrupt: the barrier there is that of the mixed layer found, and not of the contact's own crystal and face, and the interface energy includes the heat of that reaction, as far as this thin cell and short search let it go"]}, "run_times": ["structure search with the learned potential PET-MAD (137 atoms): 760 s on 16 vCPUs (AMD EPYC).", "r²SCAN relaxation in our DFT code (137 atoms): 142 s on 16 vCPUs (AMD EPYC).", "r²SCAN single point in our DFT code (137 atoms): 1,068 s on 16 vCPUs (Intel Xeon)."]}